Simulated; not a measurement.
{"formula": "Cs2AgBiBr6", "space_group": "Fm-3m", "property": "a calculation that gave no result", "of": "the paramagnet's gap, local moments and mass enhancement, from its d electrons' repulsion", "method": {"name": "DFT+DMFT, starting from the crystal as relaxed in r²SCAN+rVV10", "program": "Quantum ESPRESSO 7.5", "settings": {"double_counting": "following", "kelvin": 600, "anion_u": true}, "in_general": "Dynamical mean-field theory solves open d shells' density–density repulsion by quantum Monte Carlo, without magnetic order, spin–orbit coupling or correlations between atoms. It starts from DFT, with a fixed U lowering anions' p levels. U is from linear response (±0.5 eV), and J 70% of the atom's. Gaps are mostly within 1 eV of measurement (Fe₂O₃'s is nearly doubled), γ within about threefold. Some Mott insulators stay metallic. Its bands are r²SCAN's, or PBEsol's if that loop fails, lets a d count run away or loses a high spin. In our tests its gaps on r²SCAN's and PBEsol's bands differed by up to about 0.8 eV, either way. On r²SCAN's its γ was lower in 9 of 10 metals, typically by 15%, and so further below measurement in 8. On r²SCAN's bands over a third of the high-spin oxides of Mn, Fe and Co didn't settle, and so got no values. On PBEsol's, the fluoride MnF₂'s gap is 2 to 4 eV too narrow. Quantum ESPRESSO gives the bands and U. TRIQS gives the orbitals and lattice sums, and w2dynamics the Monte Carlo, which TRIQS repeats. Our own scripts run the loop, fit the self-energy, and derive gaps, masses and γ."}, "notes": ["Its times may leave out other runs that it had begun."], "structure": {"cell": {"a": 11.236}, "sites": [["Cs", "8c", 0.25, 0.25, 0.25], ["Ag", "4a", 0, 0, 0], ["Bi", "4b", 0.5, 0.5, 0.5], ["Br", "24e", 0.2472, 0, 0]], "relaxed_in": "r²SCAN+rVV10", "starting_structure": "a calculated one from the Materials Project"}, "notes_on_the_results": {"notes": ["In PBEsol without spin, the d shell of Ag has under 0.25 states in the nearest 1.5 eV of the filled bands or of the empty ones. That is this method's cut-off, so it finds no open shell to correlate."]}, "run_times": {"this_calculation": ["Quantum ESPRESSO, PBEsol ground state with its orbital projections (10 atoms): 22 s on 16 vCPUs (AMD EPYC)."]}}